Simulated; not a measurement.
{"fragment": "SiH4", "formula": "SiH4", "covered_by": "acac*, 3 in the cell, or 1.9 a nm²", "abbreviations": {"acac": "acetylacetonate, C5H7O2"}, "face": "Ru(0001)", "about": "Part of a network of reactions for the thermal atomic layer deposition of Ru on itself. The slab was cut from the crystal at rev-vdW-DF2's lattice (a = 2.711, c = 4.276 Å), and is 6.4 Å thick, with its lowest 50% of atoms held. In rev-vdW-DF2's tests of this slab with Cl, CO and an adatom, a finer k-mesh than the energies' moved an energy of adsorption by up to 0.01 eV (0.5%), a wider cell (where the site was the same) by 0.01 eV (0.6%), and more held layers by 0.07 eV (3.3%), where the percentages are of those energies' mean size.", "method": "Plane-wave PAW DFT in our DFT code. rev-vdW-DF2 made the structures and vibrations, from starts that learned potentials proposed, and r²SCAN+rVV10, optB88-vdW and RPBE are single points on those structures. optB88-vdW is close kin to rev-vdW-DF2, so their agreement shows little. RPBE has no dispersion, so it binds large fragments too weakly, to the slab and to each other. A star marks what is adsorbed. Energies are electronic, with no zero-point energy unless they say so. PET-MAD ran with D3 dispersion. The slab is Ru100, with its lowest 50 atoms held, in a cell of 1.59 nm² by 25 Å, with a dipole correction. Its k-mesh is 2×2 shifted for structures and 3×3 shifted for energies, which are extrapolated from a Gaussian smearing of 0.2 eV. Each energy had a search for lower electronic states. rev-vdW-DF2's also tested for a magnet, and the other methods have spin only where it found one. In a bond or a structure the slab's atoms are marked (s) and the layer's (l), and z is from the slab's highest atom under the layer alone. Atoms count as bonded within 1.22 times the sum of their covalent radii plus 0.1 Å, and hollows of different stacking aren't told apart. Wavenumbers are with the slab held still, so by the reduced mass the stretch of a bond to one of its atoms is too low, by up to about half where that atom is much the lighter. The layer is held still too, so the stretch of a heavy atom's bond to one of its light atoms can be several times too low. The layer's copies are spectators, and whatever the equation names is added to them. Every structure has that same count, which stay whole on the slab but are arranged anew, and its energy is taken against the layer alone, as its own search arranged it, which needn't be the lowest way. What is added can squeeze the spectators into the rest of a small cell, which can cost more than on a wide face at this coverage. Only a metal atom that is added, bare or in a complex, may bond to spectators, and not if one of its ligands is their like. Any other bond to one counts as another species, and so as another step. Whether such a layer would form, or last at a process's temperature, isn't tested here.", "the_layer_alone_in_rev-vdW-DF2": {"copies_by_their_bonds": {"C to 1 Ru (×2); C to 2 Ru; O to 2 Ru (×2)": 3}}, "known_errors": ["Against 9 binding energies of H, O and small molecules on Ru, Rh and Ir, derived from measurements, the mean absolute error was 0.33 eV (29% of the mean size) in rev-vdW-DF2, 0.49 (43%) in r²SCAN+rVV10, 0.33 (29%) in optB88-vdW and 0.29 (25%) in RPBE. In rev-vdW-DF2, all of them were too strong. RPBE's error is mostly that of NH₃ and two alkanes, which it binds too weakly or not at all. In rev-vdW-DF2, 7 differences between them of over 0.2 eV (0.61 on average) were 25% off, and 100% had the right sign. So rev-vdW-DF2 missed our pass mark (0.2 eV and 25%, with differences under 50% off and 85% right in sign). Trends between faces are barely tested. No measured case had a halogen, a precursor or a large ligand, or was on Mo or a compound.", "That check is of clean faces. Among spectators only two values were checked, water's binding among O on Ru and CO's barrier to burning among O on Rh (with 0.44 of a layer, against the measured 0.5), and the mean absolute error was 0.18 eV (20% of the mean size) in rev-vdW-DF2, 0.33 (37%) in r²SCAN+rVV10, 0.18 (21%) in optB88-vdW and 0.27 (30%) in RPBE. These are too few for a pass.", "A lower arrangement may exist. A fragment that is no step's reactant has seldom had such a start.", "Of 161 random states and tops on covered faces, a search twice as long from another seed found one lower by over 0.1 eV for 29 (18%), by 1.12 eV at most, and only a higher one for 25. It found one for 1 of the 2 that had none.", "In 14 random cases with no spin in the narrower cells, VASP's r²SCAN+rVV10 gave the saddles' heights over their two ends within 0.008 eV of this program's on average (1.0% of their mean size), and 0.04 eV at worst."], "search": "The learned potential PET-MAD relaxed 56 starts, and then 48 changes to the lowest. The starts brought the free molecule down onto the layer or into a hole in it, so a lower form may lie behind a barrier. Some were set aside, as it broke up (30 starts). Another learned potential relaxed the lowest again. DFT relaxed 6 of the proposed structures.", "reaction": "SiH4(g) → SiH4*", "its_energy_eV": {"covered": {"rev-vdW-DF2": -0.8, "r²SCAN+rVV10": -0.86, "optB88-vdW": -0.86, "RPBE": 0.08, "range": "0.94 eV, 145% of their mean size (0.06 eV without RPBE)", "signs": "differ, but only by RPBE's"}}, "entrance": "PET-MAD pressed the molecule through the layer onto the slab and lifted it off in several ways, and DFT relaxed only the highest point of the lowest one or two, with the height of its centre held and springs that keep its bonds from stretching far, which can raise it. A point whose layer then moved by over 0.8 Å is passed over, so the easiest way in may be lower. It lay 5.3 Å from the slab, and at -0.09 eV against the free molecule in rev-vdW-DF2. So no clear barrier over the gas was seen, but the potential may hide one further in.", "in_rev-vdW-DF2": {"bonded": "H to 1 Ru", "bonds_to_the_slab_Å": {"H5–Ru(s)": [1.83]}, "own_bonds_Å": {"Si1–H2": 1.49, "Si1–H3": 1.49, "Si1–H4": 1.49, "Si1–H5": 1.52}, "bader_charge_e": 0.13, "bader_charges_e": {"Si1": 2.63, "H2": -0.64, "H3": -0.64, "H4": -0.64, "H5": -0.57}, "work_function_eV": {"the_layer_alone": 4.08, "with_it": 4.0}, "wavenumbers_cm-1": "61 66 182 259 282 284 732 741 838 917 920 2143 2173 2187 2192", "to_the_nearest_spectators_Å": ["Si1–O(l) 2.97", "Si1–O(l) 2.97", "Si1–O(l) 3.02"], "structure_Å": "Si1 0.00 0.00 3.19; H2 1.23 0.73 3.59; H3 -1.23 0.70 3.67; H4 0.03 -1.41 3.66; H5 -0.07 -0.03 1.67; Ru(s) -0.04 -0.02 -0.16; O(l) 2.18 -1.27 1.63; O(l) -0.07 2.53 1.63; O(l) -2.24 -1.32 1.64"}, "notes": ["On the clean face it relaxed to SiH2* + 2 H*.", "Some of the clean face's values are from a cell of another width."], "doubts": ["Some of these results are doubtful; see the notes after them."], "notes_on_the_results": {"doubts": ["SiH4* has a pose 1.75 eV lower in rev-vdW-DF2 that counts as broken, though its Si–H distance is only 1.92 Å, so its energy depends on where a bond is taken to end.", "In rev-vdW-DF2 5 of 6 starts of SiH4* didn't stay as they were. The lowest of those became SiH2* + 2 H*, 1.88 eV below the given state, which may be short-lived.", "On PET-MAD 30 of 56 starts of SiH4* broke up, so it may split where it reaches the slab, as most of those starts put it in a ready hole in the layer. Its state is only the lowest that stayed whole."]}, "run_times": ["a search for a fragment's layers with the learned potential PET-MAD (226 atoms): 8,138 s on 16 vCPUs (AMD EPYC).", "anneals by molecular dynamics, and relaxations with a learned potential, and not DFT (142 atoms): 126 s on one shared H100.", "relaxations with a learned potential, and not DFT, 2 runs (142 to 147 atoms): 2 s each on one shared H100.", "rev-vdW-DF2 relaxation of a slab in our DFT code, 10 runs (142 to 147 atoms): 101 to 1,740 s each on 16 vCPUs (AMD EPYC, Intel Xeon).", "rev-vdW-DF2 single point on a slab in our DFT code, with a search for lower electronic states, 5 runs (142 to 147 atoms): 81 to 1,319 s each on 16 vCPUs (AMD EPYC, Intel Xeon).", "a search for a fragment's poses with the learned potential PET-MAD (105 atoms): 197 s on 16 vCPUs (AMD EPYC).", "a search for a fragment's poses among spectators with the learned potential PET-MAD (147 atoms): 2,166 s on 16 vCPUs (Intel Xeon).", "r²SCAN+rVV10 single point on a slab in our DFT code, with a search for lower electronic states, 4 runs (142 to 147 atoms): 368 to 551 s each on 16 vCPUs (AMD EPYC).", "optB88-vdW single point on a slab in our DFT code, with a search for lower electronic states, 4 runs (142 to 147 atoms): 172 to 328 s each on 16 vCPUs (AMD EPYC, Intel Xeon).", "RPBE single point on a slab in our DFT code, with a search for lower electronic states, 4 runs (142 to 147 atoms): 101 to 158 s each on 16 vCPUs (AMD EPYC).", "rev-vdW-DF2 force constants of an adsorbate by finite differences in our DFT code (147 atoms): 1,102 s on 16 vCPUs (AMD EPYC).", "rev-vdW-DF2 relaxation with a molecule's height held in our DFT code, with the learned potential PET-MAD choosing the steps, 2 runs (147 atoms): 140 to 248 s each on 16 vCPUs (AMD EPYC, Intel Xeon).", "a run of our DFT code that needed more memory (147 atoms): 331 s on 16 vCPUs (AMD EPYC).", "rev-vdW-DF2 single point on a slab in our DFT code, with a search for lower electronic states (147 atoms): 621 s on 32 vCPUs (Intel Xeon)."]}